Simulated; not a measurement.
{"formula": "La2Y4Sb3N2", "space_group": "I4/mmm", "property": "relaxed structure and formation energy", "method": {"name": "r²SCAN+rVV10", "program": "dft"}, "notes": ["A learned potential took the relaxation's first steps, and DFT finished it. No distortion of lower symmetry was looked for, except any that an order of spins or orbitals brings, so the crystal may be unstable against one.", "The values with spin–orbit coupling rest on a further run, with no atom moved. All the others leave it out.", "The hull is built from a list of measured and predicted phases of these elements, in the same method. Most of those were relaxed by a learned potential and then loosely by DFT, which in a few left the potential's cell as it was.", "In our tests the cohesive energies of 22 transition metals missed by 0.4 eV per atom on average, and a compound carries its elements' errors in proportion.", "The states at the Fermi level are averaged over about 0.1 eV.", "A label such as Sb1 counts that element's sites, in the structure's order.", "Our list of phases has no other structure of this formula, so none was compared."], "structure": {"cell": {"a": 4.682, "c": 25.587}, "sites": [["La", "4e", 0, 0, 0.3082], ["Y", "8g", 0, 0.5, 0.081], ["Sb", "2a", 0, 0, 0], ["Sb", "4e", 0, 0, 0.1733], ["N", "4e", 0, 0, 0.4033]], "relaxed_in": "r²SCAN+rVV10", "before_relaxation": {"source": "a calculated one from the Alexandria database", "space_group": "I4/mmm", "cell": {"a": 4.713, "c": 25.74}, "sites": [["La", "4e", 0, 0, 0.3084], ["Y", "8g", 0, 0.5, 0.0813], ["Sb", "2a", 0, 0, 0], ["Sb", "4e", 0, 0, 0.1738], ["N", "4e", 0, 0, 0.4025]]}}, "values": {"formation_energy_eV_per_atom": -1.482, "energy_above_hull_meV_per_atom": 85, "cohesive_energy_eV_per_atom": 5.46, "band_gap_eV": 0.0, "states_at_fermi_level_per_eV_per_atom": 0.52, "unenhanced_sommerfeld_coefficient_mJ_per_K2_per_mol_of_atoms": 1.22, "density_g_per_cm3": 6.08, "volume_Å3_per_atom": 25.49, "magnetic_order": "none", "formation_energy_with_spin_orbit_eV_per_atom": -1.483, "band_gap_with_spin_orbit_eV": 0.0, "states_at_fermi_level_with_spin_orbit_per_eV_per_atom": 0.52, "dimensions_of_bonding": 3, "is_polar": false, "nearest_neighbours_Å": {"Y–N": 2.37, "La–N": 2.43, "Y–Sb": 3.13}, "neighbours": {"La": "1 N at 2.43 Å, 5 Sb (4 at 3.34 and 1 at 3.45 Å) and 4 Y at 3.68 Å", "Y": "2 N at 2.37 Å (161° apart), 4 Sb (2 at 3.13 and 2 at 3.33 Å), 4 Y at 3.31 Å and 2 La at 3.68 Å", "Sb1": "8 Y at 3.13 Å [distorted cube]", "Sb2": "4 Y at 3.33 Å and 5 La (4 at 3.34 and 1 at 3.45 Å)", "N": "4 Y at 2.37 Å and 1 La at 2.43 Å [NY₄La square pyramid]"}, "lowest_mixture_of_other_formulas": [{"formula": "YN", "space_group": "Fm-3m", "share_of_atoms": 0.364, "formation_energy_eV_per_atom": -2.035, "structure_is_from": "the Materials Project"}, {"formula": "Y5Sb3", "space_group": "P6_3/mcm", "share_of_atoms": 0.291, "formation_energy_eV_per_atom": -1.117, "structure_is_from": "the Materials Project"}, {"formula": "LaSb", "space_group": "Fm-3m", "share_of_atoms": 0.218, "formation_energy_eV_per_atom": -1.52, "structure_is_from": "the Materials Project"}, {"formula": "La4Sb3", "space_group": "I-43d", "share_of_atoms": 0.127, "formation_energy_eV_per_atom": -1.338, "structure_is_from": "the Materials Project"}], "energy_above_that_mixture_meV_per_atom": 85}, "notes_on_the_results": {"notes": ["The formation energy is relative to double hcp La, hcp Y (ferromagnetic in r²SCAN+rVV10, unlike the real metal; the moments lower that metal by about 40 meV per Y atom), rhombohedral Sb and N₂ molecules.", "No lower state came from starting with parallel spins. The first, coarse run had moments, which died in the relaxation."], "on_the_method": {"known_error": "On compounds with a large volume per atom in our tests, it missed measured formation enthalpies by 0.06 eV per atom and volumes by 1.7% on average. Its competing phases and elements may have used any of our builds. Put on one zero, their energies agreed within 0.13 meV per atom in nine of ten, but about one magnetic run in fifty ended in another state."}}, "run_times": {"relaxation_and_ground_state": ["The learned potential PET-MAD, first guess at the structure, which DFT may not use (11 atoms): 19 s on 4 vCPUs (AMD EPYC).", "r²SCAN+rVV10 single point, 5 runs (11 atoms): from 12 s (128 k-points, light settings) to 31 s (128 k-points, spin-polarised, light settings) on 4 vCPUs (AMD EPYC), summing to 1.7 min.", "r²SCAN+rVV10 relaxation, 2 runs (11 atoms, 128 k-points, spin-polarised, 8 steps): 27 to 29 s each on 16 vCPUs (AMD EPYC).", "r²SCAN+rVV10 single point with band energies (11 atoms, 243 k-points, bands at 87 k-points): 12 s on 16 vCPUs (AMD EPYC).", "r²SCAN+rVV10 single point with density of states (11 atoms, 72 k-points, 576-point k-mesh for the density of states): 11 s on 16 vCPUs (AMD EPYC).", "r²SCAN+rVV10+SOC single point with density of states (11 atoms, 72 k-points, 576-point k-mesh for the density of states): 22 s on 16 vCPUs (AMD EPYC).", "Together these used 35 vCPU-minutes."]}}